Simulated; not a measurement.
{"formula": "Sc2Pd5Al", "space_group": "Pbam", "property": "optical response and colour of a metal", "method": {"name": "r²SCAN", "program": "dft", "known_error": "In our tests on 21 metals, its reflectance near 633 nm missed the measured one by 4 percentage points in the median, but by 19 to 28 in copper, TiN and AuAl₂, and in an earlier test by 38 in VN."}, "notes": ["The spectrum is that of independent particles, without local fields or spin–orbit coupling. The free electrons' damping isn't calculated, but taken as 0.1 eV. The transitions between bands are smeared by 0.1 eV, and their lifetimes, which would smooth peaks and dips, are left out.", "A reflectance is a flat surface's at normal incidence, and the colour is that of its mirror reflection in daylight. They and ε are means over polarisations. The film is free-standing and has that mean ε, and the sunlight is AM1.5G. The sphere is far smaller than the wavelength, and a value for a range is a mean over photon energy. The dip is the lowest clear local minimum from 390 to 750 nm, and its place is only rough.", "The lowest plasmon is taken as the first energy at which ε₁ rises through zero with an ε₂ under 2, or under 5 if that zero is sharp. The strongest peak of energy loss can lie far higher. Over 8 eV ε₁ often grazes zero, so the plasmon can be many eV wide, and another zero could have counted. Its energy hasn't been tested against measurement."], "values": {"unscreened_plasma_energy_of_free_electrons_eV": 2.7, "least_unscreened_plasma_energy_over_polarisations_eV": 2.53, "polarisation_of_plasmon_and_onset": "along b", "lowest_plasmon_eV": 9.95, "interband_onset_eV": null, "reflectance_percent": {"450 nm": 55, "550 nm": 54, "633 nm": 53, "650 nm": 52}, "permittivity_at_633_nm": {"ε1": 7.9, "ε2": 24}, "dip_in_reflectance": {"wavelength_nm": 690, "reflectance_percent": 51}, "interband_ε2": {"0.5 eV": 51, "0.75 eV": 24, "1 eV": 27, "1.25 eV": 32, "1.5 eV": 25, "2 eV": 25, "3 eV": 15, "5 eV": 8.9}, "colour_CIELAB": {"L*": 78, "a*": 1, "b*": -1, "C*": 1}, "sunlight_absorbed_by_an_opaque_piece_percent": 45, "daylight_through_a_10_nm_film_percent": 19, "width_of_hyperbolic_range_eV": 0.0, "absorption_of_a_small_sphere_in_water_um2_per_um3": {"400 to 700 nm": 12, "700 to 1350 nm": 4.7}, "mean_interband_ε2_from_800_to_2500_nm": 30}, "structure": {"cell": {"a": 5.587, "b": 10.922, "c": 4.135}, "sites": [["Sc", "4g", 0.1786, 0.1416, 0], ["Pd", "2b", 0, 0, 0.5], ["Pd", "4g", 0.1834, 0.3948, 0], ["Pd", "4h", 0.0715, 0.7446, 0.5], ["Al", "2d", 0, 0.5, 0.5]], "relaxed_in": "r²SCAN", "starting_structure": "a calculated one from the Alexandria database"}, "ground_state": {"method": "r²SCAN", "program": "dft", "energy_above_hull_meV_per_atom": 0, "magnetic_order": "none"}, "notes_on_the_results": {"notes": ["The free electrons' plasma energy is 2.70 eV (2.5 along a, 2.9 along b and 2.7 along c). The plasmon is given for light polarised along b, where the crystal conducts best. That polarisation's ε₁ first rises through zero at 0.76 eV, but with an ε₂ of 26 that is too damped to count as a plasmon. The lowest zero that is sharp, or has little loss, is the plasmon at 9.95 eV.", "For light polarised along b, the ε₂ of the transitions between bands is already over 1 at 0.3 eV, the lowest energy that is looked at, so no onset is given. A clear window, in which it stays under 1 just above the plasmon, is looked for only where the plasmon lies under 5 eV.", "At 633 nm, depending on the polarisation, it reflects 53% along a, 51% along b and 54% along c, a contrast of 3 points.", "The absorption of a small sphere of it in water has no strong, clear peak between 0.5 and 5 eV, but rises to 59 μm² per μm³ by 5 eV. The sphere's plasmon needs ε₁ near −3.5 and a small ε₂.", "From 2.11 eV to 2.43 eV, ε₁ is negative for one polarisation and positive for another, and that is the widest of several such stretches. But to count as hyperbolic it has to be larger in size than ε₂ in both, and no such range is 0.05 eV wide. Within that stretch it comes nearest at 2.24 eV, where ε is 4.7 + 22i along a, 4.1 + 23i along b and −2.1 + 20i along c."]}, "run_times": {"this_property": ["r²SCAN single point with independent-particle optics (16 atoms, 240 k-points, 120-point k-mesh for the optics, 263 bands, k·p interpolation between the k-points): 3.6 min on 4 vCPUs (AMD EPYC)."]}}